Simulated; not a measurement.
{"formula": "Li2CuH3", "space_group": "C2/c", "property": "refractive index and optical absorption", "method": {"name": "r²SCAN by independent particles, moved to HSE06's gap, without excitons, local fields, phonons or spin–orbit coupling", "program": "dft", "known_error": "In our tests on 54 crystals with direct gaps over 1.2 eV, it missed the refractive index measured below the gap by 3% on average, while Abbe numbers were about a quarter too high, and absorption near the edge was often only half the measured."}, "notes": ["The onsets share the error of HSE06's gap. In our tests on 80 compounds of Cu or Ag, HSE06 missed the measured gap by 0.35 eV on average, and was usually too narrow.", "Coordinates of k are in the reciprocal axes of the conventional cell.", "The remaining notes are on the crystal's structure and ground state.", "The gap in r²SCAN is typically 20 to 30% too narrow, by our tests."], "structure": {"cell": {"a": 4.793, "b": 8.76, "c": 9.998, "beta": 92.4}, "sites": [["Li", "8f", 0.2128, 0.1073, 0.426], ["Li", "8f", 0.2449, 0.3016, 0.1413], ["Cu", "8f", 0.2131, 0.4982, 0.3344], ["H", "4e", 0, 0.6118, 0.25], ["H", "4e", 0, 0.9776, 0.25], ["H", "8f", 0.1693, 0.3274, 0.3872], ["H", "8f", 0.1977, 0.1077, 0.0414]], "relaxed_in": "r²SCAN", "starting_structure": "a calculated one from the Alexandria database"}, "values": {"refractive_index_at_long_wavelengths": 2.2, "electronic_permittivity": 4.82, "refractive_index_at_589_nm": 2.34, "refractive_index_at_589_nm_by_polarisation": {"along b": 2.21, "at 21° from c": 2.3, "at 18° from a": 2.49}, "birefringence_at_long_wavelengths": 0.189, "birefringence_at_589_nm": 0.281, "abbe_number": 10, "onset_of_direct_absorption_at_1_per_μm_eV": 3.09, "onset_above_band_gap_eV": 0.32, "onset_of_direct_absorption_at_10_per_μm_eV": 3.39, "direct_absorption_at_589_nm_per_μm": 0, "efficiency_of_an_ideal_solar_cell_0.5_μm_thick_by_direct_absorption_percent": 3.1}, "ground_state": {"method": "r²SCAN", "program": "dft", "energy_above_hull_meV_per_atom": 14, "magnetic_order": "none"}, "notes_on_the_results": {"notes": ["Every transition is moved up by 0.80 eV, which makes the least direct gap 3.09 eV, as in HSE06. The band gap in HSE06 is 2.77 eV, and without phonons nothing is absorbed between the two.", "The transition across r²SCAN's least direct gap, at the zone-boundary point k = (0, 1, 0), is allowed: its Kane energy 2|p|²/m is 4.24 eV, as a mean over polarisations.", "Some polarisation reaches 1 per μm at 3.09 eV, and at 3.58 eV all of them do, a spread of 0.49 eV. The first polarisation lies at 18° from a and the last at 23° from c, 88° apart.", "Up to 10 eV, the mean ε₂, smoothed by 0.1 eV, has peaks of 7.9 at 5.7 eV and 3.9 at 8.9 eV.", "Sunlight (AM1.5G) offers 3.3 mA/cm² above the band gap of 2.77 eV, of which a film 500 nm thick on a mirror, with no reflection at its front, absorbs 1.4 by direct transitions. With only the radiative loss of a perfect absorber with that gap, a film's efficiency would be 3.1%. With so indirect a gap a real film also absorbs with a phonon's help, as silicon does, and could be far more efficient."]}, "run_times": {"this_property": ["HSE06 single point with band energies (24 atoms, 50 k-points, bands at 2 k-points): 25 s on 16 vCPUs (Intel Xeon).", "r²SCAN single point with independent-particle optics (24 atoms, 108 k-points, 111 bands, k·p interpolation between the k-points): 2.5 min on 4 vCPUs (Intel Xeon).", "r²SCAN single point with independent-particle optics (24 atoms, 108 k-points, 1 k-point for the optics, 31 empty bands): 20 s on 4 vCPUs (Intel Xeon).", "Together these used 18 vCPU-minutes."]}}